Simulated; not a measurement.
{"formula": "KNaY2F8", "space_group": "Pmmm", "property": "Bader charges", "method": {"name": "r²SCAN, with Bader's analysis of the density", "program": "our DFT code", "known_error": "In our tests on over 100 crystals, our DFT code's and VASP's mean charges of an element differed by 0.01 e in the median, and by about 0.3 e at most, in perchlorates, where our DFT code's match a calculation with all the electrons."}, "notes": ["A Bader charge is not an oxidation state: in a salt it's usually smaller, and in an alloy it also counts how the atoms share the space.", "Our own script averages the atoms' charges, and gives any maximum of the density on a bond between two like atoms of a non-metal or metalloid to those atoms.", "The remaining notes are on the crystal's structure and ground state.", "The gap of a halide in r²SCAN is typically 25 to 35% too narrow, by our tests."], "values": {"mean_charges_e": {"K": 0.88, "Na": 0.92, "Y": 2.42, "F": -0.83}, "mean_basin_volumes_Å3": {"K": 16.7, "Na": 8.8, "Y": 12.1, "F": 14.8}}, "structure": {"cell": {"a": 3.829, "b": 5.823, "c": 7.636}, "sites": [["K", "1a", 0, 0, 0], ["Na", "1c", 0, 0, 0.5], ["Y", "2t", 0.5, 0.5, 0.2544], ["F", "2o", 0.5, 0.2904, 0], ["F", "2p", 0.5, 0.2759, 0.5], ["F", "4u", 0, 0.2833, 0.2605]], "relaxed_in": "r²SCAN", "starting_structure": "a calculated one from the Alexandria database"}, "ground_state": {"method": "r²SCAN", "program": "our DFT code", "energy_above_hull_meV_per_atom": 37, "magnetic_order": "none"}, "run_times": {"this_property": ["Our DFT code, r²SCAN single point with Bader charges (12 atoms, 240 k-points): 28 s on 4 vCPUs (Intel Xeon)."]}}